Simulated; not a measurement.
{"formula": "TiPd6Al", "space_group": "P4/mmm", "property": "Bader charges", "method": {"name": "r²SCAN, with Bader's analysis of the density", "program": "our DFT code", "known_error": "In our tests on over 100 crystals, our DFT code's and VASP's mean charges of an element differed by 0.01 e in the median, and by about 0.3 e at most, in perchlorates, where our DFT code's match a calculation with all the electrons."}, "notes": ["Sites are numbered by element in the order of the structure's list, and are given only where an element's atoms differ by 0.05 e or more.", "A Bader charge is not an oxidation state: in a salt it's usually smaller, and in an alloy it also counts how the atoms share the space.", "Our own script averages the atoms' charges, and gives any maximum of the density on a bond between two like atoms of a non-metal or metalloid to those atoms.", "Electrons between the atoms, as in an electride, count as an atom's unless the density has a maximum there."], "structure": {"cell": {"a": 3.895, "c": 7.714}, "sites": [["Ti", "1a", 0, 0, 0], ["Pd", "1c", 0.5, 0.5, 0], ["Pd", "1d", 0.5, 0.5, 0.5], ["Pd", "4i", 0, 0.5, 0.2498], ["Al", "1b", 0, 0, 0.5]], "relaxed_in": "r²SCAN", "starting_structure": "a calculated one from the Alexandria database"}, "values": {"mean_charges_e": {"Ti": 1.6, "Pd": -0.54, "Al": 1.66}, "charges_of_unlike_sites_e": {"Pd1": -0.49, "Pd2": -0.59, "Pd3": -0.55}, "mean_basin_volumes_Å3": {"Ti": 9.5, "Pd": 16.6, "Al": 7.7}}, "ground_state": {"method": "r²SCAN", "program": "our DFT code", "energy_above_hull_meV_per_atom": 0, "magnetic_order": "none"}, "run_times": {"this_property": ["Our DFT code, r²SCAN single point with Bader charges (8 atoms, 810 k-points): 21 s on 4 vCPUs (AMD EPYC)."]}}